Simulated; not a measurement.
{"material": "amorphous SiO₂/largely crystalline HfO₂ with an oxide layer of 75% Ba and 25% Ta", "family": "dipole layers between amorphous silica and largely crystalline hafnia", "design": {"dopant": "Ta", "codopant": "Ba", "share": 75}, "added_cations_1e14_per_cm2": {"Ba": 5.44, "Ta": 1.81}, "method": "Learned potentials made this structure. NEP89 quenched the two films, and PET-MAD relaxed them, and then, with every mass set to 25 u, melted the middle of the stack at 5000 K, held it at 3200 K for 4.5 ps, cooled it to 1400 K in 9 ps and then to 100 K, and relaxed it. r²SCAN at 500 eV (PAW, Γ point, dipole correction) then relaxed it for up to 12 steps, towards 0.12 eV/Å. Atoms tagged 0 stayed where the potentials put them, and those tagged 2 moved as one body. The undoped stacks' and crystalline oxides' values were calculated beforehand in the DFT code, with the same PAW files. A threshold shift is the vacuum step of a blank, which is the same stack with a layer of HfO₂, less this stack's.", "check_against_measurements": "This method missed its check: for six elements, differences between mean shifts were 0.32 V off, where 0.25 was allowed and predicting no change gives 0.44. That supports a large change's direction, and not its size. The other quantities are unchecked. No measured shift was compared for Ba.", "limits": "There is no silicon channel, gate metal or fixed charge, and the layer was put at the interface by hand. The potentials have no explicit long-range electrostatics. PET-MAD's energies favour large dipoles more than r²SCAN's do, so it probably exaggerates differences between layers. The slab's free faces can set its gap. The melt's height is fixed by an assumed volume for each oxide, which the added thickness mostly repeats.", "note": "This is one small glass. Its step scatters from glass to glass by 0.6 to 1.2 V, depending on the layer, so only the mean of many is a prediction. A state's shares are as the DFT code divides it among the atoms, and another division would give other shares.", "zero_of_the_shifts": "The blank only adds HfO₂ to HfO₂, which should shift nothing, yet its vacuum step lies 0.26 ± 0.05 V from that of the stack with no layer, for an unknown cause. So the zero of these shifts is unsure by about that much, and those from the blank were mostly more negative than the measured ones.", "threshold_shift_of_all_cells_V": {"mean": -1.09, "standard_error": 0.079, "cells": 127, "mean_from_the_stack_with_no_layer": -0.825}, "r2SCAN": {"vacuum_step_hafnia_less_silica_eV": 0.495, "slab_gap_eV": 3.348, "highest_filled_state_shares": {"O": 0.94, "Si": 0.0, "Hf": 0.03, "Ba": 0.03, "Ta": 0.0}, "lowest_empty_state_shares": {"O": 0.66, "Si": 0.27, "Hf": 0.0, "Ba": 0.06, "Ta": 0.0}, "threshold_shift_V": -2.044, "largest_force_left_eV_per_angstrom": 0.108, "dopants": {"Ba": {"effective_coordination_number": 4.58, "oxygen_bond_angstrom": 2.675, "share_of_its_oxygens_on_Si": 0.61, "share_of_its_oxygens_on_Hf": 0.35}, "Ta": {"effective_coordination_number": 4.34, "oxygen_bond_angstrom": 1.898, "share_of_its_oxygens_on_Si": 0.22, "share_of_its_oxygens_on_Hf": 0.44}}, "Si_O_Si_bridges": 44, "oxygens_on_one_Si": 9, "O_O_bonds": 0}, "structure_from_the_learned_potentials": {"cell_angstrom": [10.5, 10.5, 30.0], "elements": "O O Si O O O O O O O Si O O O Si Si O O Si Si O O Si Si O O Si O Si Si O Si Si Si Si Si O Si Si O Si O Si O O O O O Si O O O O O O Si O O O O O O O Si O O Si O O O O O Hf O O Hf O O O O O Hf Hf Hf O Hf O O O O Hf O O O Hf O O Hf Hf O O O O O O O Hf O O O Hf Hf Hf O O O O O O O O Hf O O O Hf Hf Hf O Hf O Hf O O Hf O O O O Hf Hf Hf O O Ba O O O O O O Ba O Ba Ta Ta O Ba O O Ba O Ba", "tags": "0101110100101101000010010111110001110000000001010000111101111101111110002112122122111122222122111122112112122111211221212211211212222112112212211111111111111111111", "positions_angstrom": [[8.918, 8.432, 8.476], [0.136, 1.604, 11.695], [9.775, 1.052, 7.243], [8.031, 10.296, 10.26], [5.765, 6.818, 12.628], [2.306, 0.157, 11.6], [4.837, 8.443, 8.074], [5.653, 0.435, 11.141], [6.283, 1.078, 8.69], [0.777, 1.049, 6.656], [5.435, 5.856, 11.364], [5.702, 6.305, 5.646], [1.872, 1.82, 9.566], [5.007, 6.748, 10.089], [7.134, 6.383, 6.518], [3.12, 2.184, 13.448], [3.78, 4.45, 5.391], [2.109, 9.531, 5.531], [1.842, 8.138, 6.372], [5.511, 2.351, 8.045], [9.433, 1.723, 14.118], [2.535, 3.349, 7.345], [4.111, 5.93, 6.042], [7.98, 3.968, 10.542], [6.579, 3.515, 7.822], [2.64, 3.078, 12.123], [0.244, 2.139, 13.25], [4.059, 5.123, 11.8], [4.848, 7.955, 13.454], [9.386, 9.902, 9.437], [4.159, 5.885, 7.666], [8.142, 3.76, 7.544], [2.794, 3.078, 8.914], [10.452, 4.767, 17.406], [2.628, 4.51, 11.386], [10.356, 5.09, 12.474], [8.94, 2.442, 6.943], [2.239, 0.499, 6.229], [9.228, 8.556, 6.886], [8.087, 7.658, 6.116], [5.133, 6.892, 8.509], [8.111, 5.044, 6.519], [3.501, 2.99, 6.08], [4.367, 2.756, 9.114], [4.866, 2.257, 6.57], [9.073, 5.694, 17.515], [2.849, 6.98, 5.723], [6.66, 4.869, 10.929], [3.508, 9.333, 8.404], [3.264, 0.193, 7.51], [6.653, 6.576, 8.061], [2.259, 8.384, 7.941], [9.171, 4.52, 11.5], [1.368, 5.453, 11.835], [3.69, 3.103, 14.616], [1.151, 0.813, 10.662], [0.204, 7.961, 6.429], [2.446, 4.375, 9.789], [7.489, 2.38, 10.738], [5.905, 8.654, 14.459], [4.142, 1.03, 12.896], [10.36, 4.028, 15.951], [8.663, 4.085, 9.055], [6.85, 0.947, 10.196], [3.742, 9.831, 9.908], [0.258, 9.837, 10.36], [4.017, 10.408, 11.492], [0.27, 3.765, 13.335], [10.032, 6.376, 13.349], [9.102, 10.183, 6.634], [2.8, 1.732, 5.298], [9.939, 0.973, 8.863], [10.344, 8.007, 24.275], [5.094, 10.361, 21.114], [3.494, 2.38, 18.926], [6.843, 2.76, 24.278], [1.742, 5.142, 21.044], [1.596, 4.053, 24.65], [3.343, 1.284, 22.888], [5.106, 7.874, 20.746], [10.342, 9.259, 22.692], [3.344, 2.758, 24.276], [5.053, 1.161, 19.585], [10.363, 9.217, 20.542], [3.477, 10.346, 19.06], [8.372, 6.306, 19.343], [8.594, 1.614, 24.702], [3.343, 6.535, 22.89], [6.845, 6.534, 22.89], [8.592, 9.303, 24.65], [8.594, 5.422, 23.177], [5.066, 2.584, 21.0], [10.344, 6.537, 22.886], [1.592, 1.612, 24.7], [1.807, 1.139, 19.204], [6.834, 7.619, 18.933], [1.523, 2.635, 20.609], [10.379, 3.933, 20.518], [3.344, 8.008, 24.277], [5.093, 1.612, 24.701], [1.694, 10.445, 20.952], [8.408, 5.106, 21.049], [10.343, 1.286, 22.889], [8.725, 2.423, 17.407], [8.728, 7.951, 20.561], [5.094, 6.862, 24.702], [5.085, 6.381, 19.222], [6.843, 9.258, 22.693], [10.343, 4.009, 22.695], [5.064, 6.325, 17.181], [6.879, 8.995, 20.528], [8.339, 1.121, 18.925], [6.845, 8.007, 24.277], [1.561, 7.921, 20.785], [8.707, 2.684, 20.312], [5.089, 4.053, 24.65], [8.59, 4.054, 24.652], [3.371, 5.125, 19.085], [6.844, 1.285, 22.89], [6.738, 5.022, 19.05], [8.596, 6.862, 24.702], [5.093, 0.172, 23.177], [8.497, 10.424, 20.961], [1.449, 0.397, 17.255], [3.343, 4.008, 22.692], [3.338, 3.777, 20.576], [6.825, 3.7, 20.575], [1.592, 0.172, 23.174], [5.098, 5.118, 21.016], [5.093, 5.422, 23.178], [5.093, 9.302, 24.65], [8.592, 0.173, 23.177], [6.843, 4.007, 22.694], [3.355, 7.685, 18.923], [3.353, 8.956, 20.591], [1.592, 9.303, 24.648], [10.328, 0.406, 19.255], [6.548, 2.36, 18.924], [3.344, 9.257, 22.693], [10.344, 2.758, 24.278], [1.728, 6.438, 19.316], [1.593, 5.423, 23.178], [1.592, 6.862, 24.702], [1.626, 1.554, 13.892], [2.195, 5.176, 15.065], [10.323, 5.846, 19.719], [6.636, 10.361, 19.018], [7.667, 4.42, 15.322], [7.005, 1.887, 15.446], [0.305, 8.358, 18.59], [3.522, 7.418, 14.226], [5.463, 3.775, 16.741], [0.185, 8.727, 15.567], [6.844, 0.42, 13.605], [8.607, 2.86, 15.622], [0.058, 9.628, 17.193], [0.305, 3.642, 18.54], [8.248, 6.848, 15.292], [8.808, 10.221, 17.275], [4.246, 9.007, 12.332], [4.426, 8.654, 16.757], [1.224, 5.818, 17.357], [1.311, 8.613, 13.254]]}, "structure_after_r2SCAN": {"cell_angstrom": [10.5, 10.5, 30.0], "elements": "O O Si O O O O O O O Si O O O Si Si O O Si Si O O Si Si O O Si O Si Si O Si Si Si Si Si O Si Si O Si O Si O O O O O Si O O O O O O Si O O O O O O O Si O O Si O O O O O Hf O O Hf O O O O O Hf Hf Hf O Hf O O O O Hf O O O Hf O O Hf Hf O O O O O O O Hf O O O Hf Hf Hf O O O O O O O O Hf O O O Hf Hf Hf O Hf O Hf O O Hf O O O O Hf Hf Hf O O Ba O O O O O O Ba O Ba Ta Ta O Ba O O Ba O Ba", "tags": "0101110100101101000010010111110001110000000001010000111101111101111110002112122122111122222122111122112112122111211221212211211212222112112212211111111111111111111", "positions_angstrom": [[8.918, 8.432, 8.476], [0.172, 1.494, 11.642], [9.775, 1.052, 7.243], [8.049, 10.268, 10.247], [5.787, 6.693, 12.605], [2.33, 0.033, 11.58], [4.837, 8.443, 8.074], [5.677, 0.356, 11.125], [6.283, 1.078, 8.69], [0.777, 1.049, 6.656], [5.438, 5.764, 11.333], [5.702, 6.305, 5.646], [1.91, 1.77, 9.542], [5.0, 6.688, 10.079], [7.134, 6.383, 6.518], [3.14, 2.021, 13.43], [3.78, 4.45, 5.391], [2.109, 9.531, 5.531], [1.842, 8.138, 6.372], [5.511, 2.351, 8.045], [9.463, 1.429, 14.024], [2.535, 3.349, 7.345], [4.111, 5.93, 6.042], [7.998, 3.91, 10.541], [6.579, 3.515, 7.822], [2.689, 2.942, 12.103], [0.266, 1.953, 13.22], [4.078, 5.015, 11.772], [4.847, 7.801, 13.431], [9.407, 9.901, 9.426], [4.159, 5.885, 7.666], [8.142, 3.76, 7.544], [2.794, 3.078, 8.914], [10.428, 4.262, 17.328], [2.639, 4.396, 11.421], [10.363, 4.925, 12.515], [8.94, 2.442, 6.943], [2.239, 0.499, 6.229], [9.228, 8.556, 6.886], [8.087, 7.658, 6.116], [5.133, 6.892, 8.509], [8.111, 5.044, 6.519], [3.501, 2.99, 6.08], [4.367, 2.756, 9.114], [4.866, 2.257, 6.57], [9.042, 5.176, 17.432], [2.849, 6.98, 5.723], [6.673, 4.808, 10.885], [3.508, 9.333, 8.404], [3.264, 0.193, 7.51], [6.653, 6.576, 8.061], [2.259, 8.384, 7.941], [9.198, 4.409, 11.494], [1.39, 5.327, 11.92], [3.715, 2.915, 14.604], [1.214, 0.732, 10.639], [0.204, 7.961, 6.429], [2.412, 4.338, 9.816], [7.502, 2.337, 10.717], [5.889, 8.433, 14.486], [4.167, 0.875, 12.891], [10.366, 3.556, 15.862], [8.663, 4.085, 9.055], [6.853, 0.914, 10.195], [3.767, 9.801, 9.898], [0.305, 9.775, 10.274], [4.047, 10.306, 11.514], [0.27, 3.574, 13.308], [9.992, 6.194, 13.381], [9.102, 10.183, 6.634], [2.8, 1.732, 5.298], [9.939, 0.973, 8.863], [10.302, 7.441, 24.161], [5.054, 9.805, 20.995], [3.46, 1.852, 18.827], [6.802, 2.194, 24.164], [1.709, 4.589, 20.936], [1.555, 3.487, 24.536], [3.302, 0.718, 22.774], [5.062, 7.333, 20.607], [10.3, 8.693, 22.578], [3.302, 2.192, 24.162], [5.012, 0.637, 19.497], [10.306, 8.691, 20.425], [3.446, 9.816, 18.945], [8.332, 5.775, 19.255], [8.552, 1.048, 24.588], [3.302, 5.969, 22.776], [6.803, 5.968, 22.776], [8.55, 8.737, 24.536], [8.552, 4.856, 23.063], [5.025, 2.04, 20.909], [10.303, 5.971, 22.772], [1.551, 1.046, 24.586], [1.775, 0.621, 19.095], [6.798, 7.1, 18.796], [1.484, 2.09, 20.501], [10.335, 3.38, 20.419], [3.302, 7.442, 24.163], [5.052, 1.046, 24.587], [1.647, 9.902, 20.82], [8.354, 4.561, 20.936], [10.302, 0.72, 22.775], [8.649, 2.022, 17.329], [8.683, 7.418, 20.455], [5.053, 6.296, 24.588], [5.032, 5.858, 19.101], [6.801, 8.692, 22.579], [10.301, 3.443, 22.581], [4.959, 5.854, 17.041], [6.832, 8.464, 20.409], [8.275, 0.611, 18.796], [6.803, 7.441, 24.163], [1.493, 7.393, 20.671], [8.67, 2.153, 20.188], [5.048, 3.487, 24.536], [8.549, 3.488, 24.538], [3.334, 4.586, 18.972], [6.802, 0.719, 22.776], [6.69, 4.502, 18.928], [8.554, 6.296, 24.588], [5.052, -0.394, 23.063], [8.445, 9.892, 20.816], [1.436, -0.084, 17.136], [3.302, 3.442, 22.578], [3.301, 3.234, 20.47], [6.778, 3.174, 20.465], [1.551, -0.394, 23.06], [5.058, 4.575, 20.888], [5.052, 4.856, 23.063], [5.051, 8.736, 24.536], [8.551, -0.393, 23.063], [6.802, 3.441, 22.58], [3.287, 7.158, 18.825], [3.299, 8.425, 20.483], [1.55, 8.737, 24.534], [10.282, -0.116, 19.106], [6.5, 1.835, 18.831], [3.302, 8.691, 22.578], [10.302, 2.192, 24.164], [1.686, 5.892, 19.258], [1.551, 4.857, 23.063], [1.551, 6.296, 24.588], [1.654, 1.391, 13.852], [2.309, 4.989, 15.134], [10.278, 5.294, 19.636], [6.577, 9.831, 18.886], [7.662, 4.04, 15.204], [6.991, 1.488, 15.304], [0.194, 7.87, 18.462], [3.502, 7.252, 14.144], [5.464, 3.3, 16.668], [0.125, 8.313, 15.478], [7.014, 0.018, 13.503], [8.589, 2.486, 15.551], [-0.005, 9.199, 17.116], [0.303, 3.121, 18.435], [8.168, 6.486, 15.342], [8.736, 9.81, 17.111], [4.323, 8.878, 12.294], [4.452, 8.296, 16.774], [1.168, 5.348, 17.304], [1.28, 8.32, 13.199]]}, "run_times": ["melt and quench of 2 cells with the learned potential PET-MAD, 64 runs (163 atoms): 2,052 to 5,131 s each on 4 vCPUs (AMD EPYC, Intel Xeon).", "r²SCAN relaxation, 128 runs (163 atoms): 124 to 1,197 s each on 16 vCPUs (AMD EPYC, Intel Xeon).", "HSE06 single point, 4 runs (163 atoms): 412 to 1,347 s each on 16 vCPUs (AMD EPYC, Intel Xeon)."]}